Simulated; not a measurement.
{"formula": "CuZn2GaTe4", "space_group": "I-42m", "property": "surface energy and band edges", "of": {"face": "(0 0 1)", "termination": "half a plane of Zn, with 2 Te at 1.53 Å beneath it as cut"}, "method": {"name": "r²SCAN+rVV10 on a slab, with HSE06 for the band edges that are marked so", "program": "dft", "known_error": "In our tests on ten faces, ionisation energies were on average 0.4 eV off in HSE06 and 0.8 in r²SCAN, and up to 1.1 and 1.7 too low (MgO), and seven faces' affinities 0.3 and 0.4 eV off on average, and up to 0.9 and 1.2; the surface energy is untested."}, "notes": ["The cut leaves half of one plane on each side, and a face that ends in a whole plane can have very different values.", "The cut breaks 11.0 Zn–Te (2.63 Å) bonds per nm², for the two new faces together.", "The slab is bare and stoichiometric. A learned potential (PET-OMat) chose its cut and starting positions, from which r²SCAN+rVV10 relaxed it, with its middle held. A reconstruction may have been missed.", "The remaining notes are on the crystal's structure and ground state.", "r²SCAN+rVV10 puts Cu's and Ag's filled d levels too high, so such a compound's gap is typically 0.6 to 1.1 eV too narrow, and can close.", "With spin–orbit coupling a gap in r²SCAN+rVV10 is usually too narrow, so it needn't be nearer the real one than the gap without."], "caution": "Some of these results are doubtful; see the notes after them.", "values": {"surface_energy_J_per_m2": 0.58, "ionisation_energy_eV": 4.77, "electron_affinity_eV": 3.59, "ionisation_energy_hse06_eV": 5.11, "electron_affinity_hse06_eV": 3.34, "gap_at_face_eV": 1.18, "tensile_surface_stress_averaged_over_directions_N_per_m": 0.0, "outer_atoms_move_out_from_slab_middle_A": {"Zn": -1.39}}, "structure": {"cell": {"a": 6.041, "c": 12.051}, "sites": [["Cu", "2a", 0, 0, 0], ["Zn", "4d", 0, 0.5, 0.25], ["Ga", "2b", 0, 0, 0.5], ["Te", "8i", 0.245, 0.245, 0.1228]], "relaxed_in": "r²SCAN+rVV10", "starting_structure": "a calculated one from the Materials Project", "slab": {"atoms": 32, "thickness_A": 24.1, "surface_cell": {"a": 6.04, "b": 6.04, "gamma": 90.0}}}, "ground_state": {"method": "r²SCAN+rVV10", "program": "dft", "energy_above_hull_meV_per_atom": 5, "magnetic_order": "none"}, "notes_on_the_results": {"notes": ["Relaxing moves Zn atoms by up to 1.4 Å, so the values are of a face that has rearranged, and may no longer end as it was cut.", "The values leave out spin–orbit coupling, which takes the crystal's gap from 1.18 to 0.98 eV, and can move both band edges."]}, "run_times": {"this_property": ["The learned potential PET-OMat, first guess at the structure, which DFT may not use (8 atoms): 7 s on 4 vCPUs (AMD EPYC).", "The learned potential PET-OMat, screening and relaxations of candidate slabs, 3 runs (at most 128 atoms): from 61 s (1 face) to 4.5 min (13 faces) on 16 vCPUs (AMD EPYC), summing to 6.7 min.", "r²SCAN+rVV10 single point, 11 runs: from 7 s (8 atoms, 54 k-points) to 2.5 min (40 atoms, 9 k-points, cell with vacuum) on 4 vCPUs, summing to 10 min.", "r²SCAN+rVV10 single point, 2 runs (cell with vacuum): 25 s (32 atoms, 16 k-points) and 2.0 min (64 atoms, 8 k-points) on 16 vCPUs (AMD EPYC).", "r²SCAN+rVV10 relaxation in a fixed cell (24 atoms, 9 k-points, cell with vacuum, 4 steps): 4 s on one H100 GPU.", "r²SCAN+rVV10 relaxation in a fixed cell, 5 runs (cell with vacuum): from 11 s (24 atoms, 9 k-points, 5 steps) to 1.7 min (48 atoms, 6 k-points, 4 steps) on 16 vCPUs, summing to 4.3 min.", "r²SCAN+rVV10 single point with band energies, 3 runs (cell with vacuum): from 29 s (32 atoms, 16 k-points, bands at 16 k-points) to 3.6 min (64 atoms, 8 k-points, bands at 14 k-points) on 16 vCPUs (AMD EPYC), summing to 4.8 min.", "r²SCAN+rVV10 single point with band energies, 2 runs (8 atoms, bands at 1 k-point): 13 s (32 k-points) and 15 s (75 k-points) on 4 vCPUs (Intel Xeon).", "HSE06 single point with band energies (8 atoms, 75 k-points, bands at 3 k-points): 1.8 min on 16 vCPUs (Intel Xeon).", "HSE06 single point, 2 runs (24 atoms, 4 k-points, cell with vacuum): 2.6 to 7.6 min each on 16 vCPUs.", "HSE06 single point (48 atoms, 2 k-points, cell with vacuum): 17 min on 32 vCPUs (AMD EPYC).", "Together these used 18 vCPU-hours and 4 s of an H100.", "These runs were for 3 cuts of its faces together."]}}